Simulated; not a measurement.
{"formula": "Rb2CrCl5", "space_group": "P4/mmm", "property": "orbital make-up of the electronic states", "method": {"name": "r²SCAN+U+rVV10 (U = 1 eV on Cr), with Löwdin's projections of the states", "program": "our DFT code", "known_error": "In our tests on eleven compounds of Cr to Ni, VASP's U, which acts on other orbitals than our DFT code's, gave the d states 1 to 9 points more of the valence edge, in one made the lowest empty state another band's, and moved the d states' centre up by up to 0.4 eV and the anion's p down by up to 0.6 in the five where those were compared, while another choice of orbitals often changes a share by 10 to 60% of itself."}, "notes": ["Our DFT code projects the states on free atoms' orbitals, made orthogonal by Löwdin's method, and our own script averages over energy, so counts and shares are approximate.", "A shell's centre is the mean energy of the middle 80% of its filled states, over all its element's atoms, and its marks are the means around their 10% and 90% points. Its count includes its share of the bonds, so a formally empty shell has one too.", "Energies are from the valence-band top, and states are counted down to −17 eV. A shell may have gaps between its marks, so its centre is a mean and needn't be a level. Weight in a distant band can pull a mark far out, and the centre too.", "The U lowers the filled states of the shell that it acts on and raises the empty ones, so these figures depend on its size.", "The shares of the highest filled and the lowest empty state are means over any states that are degenerate with them. Those within 0.3 eV can differ, since a flatter band nearby can outweigh that state.", "The rest of the states lies in shells that aren't named, such as most elements' outer s, or in no orbital, as between the atoms. Most metals' empty p shells aren't projected on, so their neighbours' counts and shares take in part of that weight.", "These states are calculated without spin–orbit coupling, which would split Rb 4p.", "The remaining notes are on the crystal's structure and ground state.", "In our tests on five chlorides and bromides, the gap in r²SCAN with a U was up to 1.5 eV too narrow.", "r²SCAN+U+rVV10 can choose the wrong magnetic order, or give one to a crystal that really has none."], "values": {"filled_shells": {"Rb 4p": {"electrons_per_atom": 6.0, "centre_eV": -8.78, "lower_mark_eV": -8.8, "upper_mark_eV": -8.7}, "Cr 3d": {"electrons_per_atom": 4.5, "centre_eV": -2.21, "lower_mark_eV": -4.8, "upper_mark_eV": -0.4}, "Cl 3p": {"electrons_per_atom": 5.6, "centre_eV": -1.62, "lower_mark_eV": -3.5, "upper_mark_eV": -0.4}}, "shares_within_0.3_eV_of_the_valence_band_top_percent": {"Cl 3p": 83, "Cr 3d": 16, "the rest": 1}, "shares_within_0.3_eV_of_the_conduction_band_bottom_percent": {"Cr 3d": 74, "Cl 3p": 14, "the rest": 12}, "shares_of_the_highest_filled_state_percent": {"Cl 3p": 100}, "shares_of_the_lowest_empty_state_percent": {"Cr 3d": 77, "Cl 3p": 10, "the rest": 13}}, "structure": {"cell": {"a": 7.01, "c": 4.745}, "sites": [["Rb", "2e", 0, 0.5, 0.5], ["Cr", "1a", 0, 0, 0], ["Cl", "1b", 0, 0, 0.5], ["Cl", "4j", 0.2366, 0.2366, 0]], "relaxed_in": "r²SCAN+U+rVV10 (U = 1 eV on Cr)", "starting_structure": "a guess, made by putting other elements into a structure that a learned potential had relaxed, and scaling its cell"}, "ground_state": {"method": "r²SCAN+U+rVV10", "program": "our DFT code", "energy_above_hull_meV_per_atom": 36, "magnetic_order": "antiferromagnetic"}, "notes_on_the_results": {"notes": ["The highest energy at which Rb 4p holds most of the states is −8.64 eV, and the next band begins 3.70 eV above that."]}, "run_times": {"this_property": ["Our DFT code, r²SCAN+U+rVV10 single point with density of states (16 atoms, 4×4×4 k-mesh, 8×8×8 k-mesh for the density of states, spin-polarised): 44 s on 16 vCPUs (Intel Xeon)."]}}